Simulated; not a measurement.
{"formula": "Au4GaBi", "space_group": "C2/m", "property": "plasma frequency and Fermi velocity", "method": {"name": "r²SCAN", "program": "The DFT code and BoltzTraP2 26.3.1", "known_error": "In our tests on 28 metals, its plasma frequencies missed the measured ones by 13% in the median and were mostly too high, most of all in the magnets Fe and FeSn, at 1.7 and 2.6 times the measured."}, "notes": ["BoltzTraP2 interpolated the bands from 4960 irreducible k-points. The sums over the Fermi surface are at 300 K, without spin–orbit coupling. The plasma frequency is Drude's, unscreened. All electrons are taken to have one mean free path λ, which isn't calculated. Correlations that make electrons heavier are left out."], "structure": {"cell": {"a": 14.163, "b": 5.616, "c": 6.454, "beta": 95.93}, "sites": [["Au", "4g", 0, 0.2392, 0], ["Au", "4i", 0.2665, 0, 0.287], ["Au", "8j", 0.1091, 0.2454, 0.3971], ["Ga", "4i", 0.4485, 0, 0.2933], ["Bi", "4i", 0.1773, 0, 0.863]], "relaxed_in": "r²SCAN", "starting_structure": "a calculated one from the Alexandria database"}, "values": {"plasma_frequency_eV": 4.0, "rms_fermi_velocity_1e5_m_per_s": 6.52, "resistivity_times_mean_free_path_1e-16_ohm_m2": 21.5, "lowest_plasma_frequency_eV": 3.42, "highest_plasma_frequency_eV": 4.61, "resistivity_times_mean_free_path_along_best_axis_1e-16_ohm_m2": 16.9, "resistivity_times_mean_free_path_along_worst_axis_1e-16_ohm_m2": 29.9}, "ground_state": {"method": "r²SCAN", "program": "dft", "energy_above_hull_meV_per_atom": 76, "magnetic_order": "none"}, "notes_on_the_results": {"notes": ["The plasma frequency is 4.61 eV at 15° from the normal to the ab plane, 3.87 along b and 3.42 at 15° from a, with a root mean square of 4.00. On their own k-mesh, these sums have 0.31 states per eV and atom at the Fermi level.", "The resistivity times λ is 16.9 × 10⁻¹⁶ Ω m² at 16° from the normal to the ab plane, 21.4 along b and 29.9 at 16° from a, with a harmonic mean of 21.5."]}, "run_times": {"this_property": ["r²SCAN single point with band energies, 14 runs (12 atoms, 192 k-points): from 18 s (bands at 82 k-points) to 1.8 min (bands at 853 k-points) on 16 vCPUs (Intel Xeon), summing to 14 min.", "BoltzTraP2, band interpolation and Boltzmann transport, 4 runs (12 atoms, 5 bands): from 4 s (82 irreducible k-points) to 14 s (1,707 irreducible k-points) on 4 vCPUs (AMD EPYC), summing to 27 s.", "BoltzTraP2, band interpolation and Boltzmann transport (12 atoms, 5 bands, 4,960 irreducible k-points): 54 s on 32 vCPUs (AMD EPYC).", "Together these used 4.1 vCPU-hours."]}}